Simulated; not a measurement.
{"formula": "TlCuHfS3", "space_group": "Cmcm", "property": "elastic stiffness", "method": {"name": "r²SCAN, from the stresses under strains of about 1% with the atoms relaxed, at 0 K", "program": "our DFT code", "known_error": "In our tests of r²SCAN on semiconductors and insulators without moments, the bulk modulus was typically 6% from the measured one (167 crystals), and the shear modulus 4%, mostly too high (57)."}, "notes": ["The constants are the independent ones, in Voigt's notation, with x along a and y in the plane of a and b.", "The first three moduli are a polycrystal's, as Hill's means of Reuss's and Voigt's bounds, and they give the sound speeds and the Debye temperature. The hydrostatic bulk modulus is a single crystal's, in the limit of zero pressure. The minimum conductivity is Cahill's estimate of what vibrations alone would carry in the same solid fully disordered, at high temperature, and isn't the crystal's.", "An elastically stable crystal can still have unstable vibrations.", "The values leave out spin–orbit coupling.", "The remaining notes are on the crystal's structure and ground state.", "r²SCAN puts Cu's and Ag's filled d levels too high, so such a compound's gap is typically 0.6 to 1.1 eV too narrow, and can close."], "structure": {"cell": {"a": 3.704, "b": 14.248, "c": 9.76}, "sites": [["Tl", "4c", 0, 0.2578, 0.25], ["Cu", "4c", 0, 0.5398, 0.25], ["Hf", "4a", 0, 0, 0], ["S", "4c", 0, 0.9409, 0.25], ["S", "8f", 0, 0.3795, 0.5486]], "relaxed_in": "r²SCAN", "starting_structure": "a calculated one from the Materials Project"}, "values": {"bulk_modulus_GPa": 48.0, "shear_modulus_GPa": 28.2, "young_modulus_GPa": 70.7, "poisson_ratio": 0.25, "elastically_stable": true, "elastic_constants_GPa": {"C11": 124, "C12": 23.4, "C13": 19.9, "C22": 57.9, "C23": 22.7, "C33": 151, "C44": 13.4, "C55": 35.2, "C66": 22.0}, "density_g_per_cm3": 7.0, "hydrostatic_bulk_modulus_GPa": 44.4, "bulk_modulus_bounds_GPa": [44.4, 51.6], "shear_modulus_bounds_GPa": [24.5, 31.9], "universal_anisotropy_index": 1.7, "bulk_over_shear_modulus": 1.7, "young_moduli_along_x_y_z_GPa": [113, 51.0, 141], "linear_compressibilities_along_x_y_z_per_TPa": [4.85, 13.8, 3.91], "longitudinal_sound_speed_km_per_s": 3.5, "transverse_sound_speed_km_per_s": 2.01, "mean_sound_speed_km_per_s": 2.23, "debye_temperature_K": 239, "minimum_lattice_thermal_conductivity_W_per_m_K": 0.54}, "ground_state": {"method": "r²SCAN", "program": "our DFT code", "energy_above_hull_meV_per_atom": 0, "magnetic_order": "none"}, "repeats": [{"of": "small strains", "report": ["VASP relaxed and strained the crystal again, in r²SCAN.", "Elastic constants in GPa (atoms relaxed under strains of about 1%, x along a and y in the plane of a and b): C₁₁ = 126, C₁₂ = 24.5, C₁₃ = 20.5, C₂₂ = 59.0, C₂₃ = 22.5, C₃₃ = 153, C₄₄ = 13.9, C₅₅ = 35.5, C₆₆ = 22.0.", "A polycrystal, by Hill's mean: bulk modulus 48.9 GPa, shear modulus 28.6 GPa, Young's modulus 71.8 GPa, Poisson's ratio 0.26."], "run_times": {"this_calculation": ["The learned potential PET-OMat, finite-difference Hessian to precondition DFT's relaxation, 7 runs (12 atoms): 10 to 12 s each on 4 vCPUs (AMD EPYC), summing to 77 s."]}}], "run_times": {"this_property": ["Our DFT code, r²SCAN relaxation in a fixed cell for the elastic constants, 7 runs (12 atoms, 80 k-points): from 18 s to 77 s (both of those: 4 steps) on 4 vCPUs, summing to 4.7 min."]}}